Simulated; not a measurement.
{"formula": "Hf2S", "space_group": "P6_3/mmc", "property": "electron–phonon coupling and superconductivity", "method": {"name": "Harmonic phonons and their coupling to the electrons by linear response in r²SCAN, without spin–orbit coupling, and then the isotropic Eliashberg equations, with an assumed μ* of 0.13, the conventional value (arXiv:cond-mat/9604124), which we take at the phonons' root mean square energy", "program": "dft", "known_error": "In our tests on 39 superconductors it gave 0.3 to 5.5 times the measured transition temperature, and typically 1.3 times, on 20 its λ was typically 1.5 times the value inferred from experiment, and a few metals that hardly superconduct, or don't, got transitions of up to 12 K."}, "notes": ["The mesh of phonons stands for a supercell 12 Å wide. The electrons' smearing of 0.4 eV, with which the phonons were calculated, can hide a weak charge-density wave. For the sums over the Fermi surface, the phonons and their coupling were interpolated onto a much denser mesh.", "A transition temperature of zero means that none was found down to 0.1 K."], "caution": "Some of these results are doubtful; see the notes after them.", "values": {"electron_phonon_coupling_lambda": 0.3, "lambda_by_the_element_that_moves": {"Hf": 0.26, "S": 0.05}, "three_lowest_branches_share_of_lambda_percent": 32, "most_strongly_coupled_share_of_the_zone_that_gives_half_of_lambda_percent": 36, "superconducting_temperature_K": 0.0, "superconducting_temperature_at_other_mu_star_K": {"0.10": 0, "0.16": 0}, "superconducting_temperature_anisotropic_K": 0.0, "sommerfeld_coefficient_with_phonon_enhancement_mJ_per_K2_per_mol_of_formula_units": 3.6, "states_of_both_spins_at_fermi_level_per_eV_per_atom": 0.39, "plasma_energy_eV": 3.0, "root_mean_square_fermi_speed_1e6_m_per_s": 0.41, "coupling_weighted_logarithmic_mean_phonon_energy_meV": 15, "coupling_weighted_root_mean_square_phonon_energy_meV": 19, "lambda_times_mean_square_phonon_energy_meV2": 110, "phonon_energy_below_which_half_of_lambda_lies_meV": 14, "highest_phonon_energy_meV": 42}, "structure": {"cell": {"a": 3.381, "c": 11.74}, "sites": [["Hf", "4f", "1/3", "2/3", 0.1005], ["S", "2b", 0, 0, 0.25]], "relaxed_in": "r²SCAN", "starting_structure": "a calculated one from the Materials Project"}, "ground_state": {"method": "r²SCAN", "program": "dft", "energy_above_hull_meV_per_atom": 0, "magnetic_order": "none"}, "notes_on_the_results": {"notes": ["With an eighth of the points on the mesh for the Fermi surface, λ comes out 4% lower. The full mesh's density of states is within 3% of the converged one. The phonons' own mesh wasn't refined. At q = (0, 0, 0.5) and q = (0.5, 0, 0.5) in the reciprocal axes of the cell that is given, where a distortion would double the primitive cell, the phonons are merely interpolated, so an instability there could be missed."]}, "run_times": {"this_property": ["r²SCAN single point, 2 runs (6 atoms): 6 s (98 k-points) and 11 s (1,125 k-points) on 4 vCPUs (AMD EPYC).", "r²SCAN relaxation (6 atoms, 484 k-points, 5 steps): 15 s on 4 vCPUs (AMD EPYC).", "r²SCAN relaxation (6 atoms, 1,125 k-points, 5 steps): 7 s on 16 vCPUs (AMD EPYC).", "r²SCAN DFPT electron–phonon coupling with its ground state, Boltzmann resistivity and Eliashberg equations (6 atoms, 432 k-points, 16-point q-mesh, 8,192-point fine k- and q-mesh): 29 min on 60 vCPUs (Intel Xeon).", "Together these used 29 vCPU-hours."]}}